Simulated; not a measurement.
{"formula": "Sc4Mg3Ni", "space_group": "P4/mmm", "property": "orbital make-up of the electronic states", "method": {"name": "r²SCAN, with Löwdin's projections of the states", "program": "our DFT code", "known_error": "In our tests on 61 crystals, our DFT code and VASP agreed within 0.05 eV on a centre and 1 point on a share nine times in ten, but another choice of orbitals often changes a share by 10 to 60% of itself, and typically moves a centre by 0.1 eV, or by 0.3 for an early metal's d and 0.7 for a metal's p."}, "notes": ["Our DFT code projects the states on free atoms' orbitals, made orthogonal by Löwdin's method, and our own script averages over energy, so counts and shares are approximate.", "A shell's centre is the mean energy of the middle 80% of its filled states, over all its element's atoms, and its marks are the means around their 10% and 90% points. Its count includes its share of the bonds, so a formally empty shell has one too.", "Energies are from the Fermi level, and states are counted down to −12 eV, or −17 for Sc 3d. A shell may have gaps between its marks, so its centre is a mean and needn't be a level. Weight in a distant band can pull a mark far out, and the centre too.", "Densities of states are of both spins, and are converged to about 5%, except beside narrow peaks and in dips. Those at the Fermi level are averaged over about 0.1 eV, so beside a steep edge they take in its tail.", "The rest of the states lies in shells that aren't named, such as most elements' outer s, or in no orbital, as between the atoms. Most metals' empty p shells aren't projected on, so their neighbours' counts and shares take in part of that weight.", "The d shell of Sc is wide enough to take in part of the neighbours' states, so its weight in the filled states and at the Fermi level can be too high."], "structure": {"cell": {"a": 3.221, "c": 16.542}, "sites": [["Sc", "2g", 0, 0, 0.1359], ["Sc", "2g", 0, 0, 0.4095], ["Mg", "1c", 0.5, 0.5, 0], ["Mg", "2h", 0.5, 0.5, 0.2698], ["Ni", "1d", 0.5, 0.5, 0.5]], "relaxed_in": "r²SCAN", "starting_structure": "a calculated one from the Alexandria database"}, "values": {"filled_shells": {"Sc 3d": {"electrons_per_atom": 2.0, "centre_eV": -1.34, "lower_mark_eV": -3.1, "upper_mark_eV": -0.2}, "Ni 3d": {"electrons_per_atom": 8.9, "centre_eV": -2.19, "lower_mark_eV": -2.8, "upper_mark_eV": -1.2}}, "states_at_the_fermi_level_per_eV_per_atom": 0.78, "mean_states_per_eV_per_atom_in_ranges_from_the_fermi_level": {"−1.5 to 0 eV": 0.73, "−0.3 to 0 eV": 0.74, "0 to 0.3 eV": 0.94, "0 to 1.5 eV": 1.09}, "shares_at_the_fermi_level_percent": {"Sc 3d": 68, "Ni 3d": 10, "the rest": 22}, "states_at_the_fermi_level_per_eV_per_atom_of_its_element": {"Sc 3d": 1.07, "Ni 3d": 0.61}}, "ground_state": {"method": "r²SCAN", "program": "our DFT code", "energy_above_hull_meV_per_atom": 23, "magnetic_order": "none"}, "notes_on_the_results": {"notes": ["Within 1.5 eV of the Fermi level the density of states, per eV and atom and averaged over about 0.1 eV, is highest (1.63) at +0.85 eV. It stays above half of that from +0.03 to +1.23 eV. Within 1.5 eV of the Fermi level it is lowest (0.50) at −1.25 eV."]}, "run_times": {"this_property": ["Our DFT code, r²SCAN single point with density of states (8 atoms, 363 k-points, 1,600-point k-mesh for the density of states): 8 s on 16 vCPUs (AMD EPYC)."]}}